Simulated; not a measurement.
{"formula": "PtCu3", "space_group": "Pm-3m", "property": "relaxed structure and ground state", "method": {"name": "SCAN", "program": "VASP 6.6.1", "in_general": "The crystal is relaxed with density functional theory in VASP, a plane-wave PAW code, using SCAN, a meta-GGA functional, with spin. DFT starts from a learned potential's guess (PET-MAD or PET-OMat) where that lies near the starting structure, and from the starting structure too where the guess goes far. A few collinear magnetic orders are tried wherever a moment survives, and the relaxation keeps the starting symmetry unless such an order lowers it. All this is at 0 K, for perfectly ordered crystals, without zero-point energy, spin–orbit coupling, a Hubbard U or long-range dispersion forces. VASP gives the energies, forces and stresses, and our own optimiser moves the atoms and the cell, with the stress corrected for the finite cutoff."}, "structure": {"cell": {"a": 3.665}, "sites": [["Pt", "1a", 0, 0, 0], ["Cu", "3c", 0, 0.5, 0.5]], "relaxed_in": "SCAN", "starting_structure": "a calculated one from the Materials Project", "before_relaxation": {"space_group": "Pm-3m", "cell": {"a": 3.683}, "sites": [["Pt", "1a", 0, 0, 0], ["Cu", "3c", 0, 0.5, 0.5]]}}, "values": {"volume_Å3_per_atom": 12.31, "density_g_per_cm3": 13.01, "formation_energy_eV_per_atom": -0.179, "band_gap_eV": 0.0, "magnetic_order": "none"}, "notes_on_the_results": {"notes": ["Relaxed PtCu₃: space group Pm-3m, 4 atoms in the primitive cell, 12.31 Å³ per atom, 13.01 g/cm³", "Neighbours: Pt has 12 Cu at 2.59 Å [cuboctahedron]. Cu has 4 Pt at 2.59 Å and 8 Cu at 2.59 Å [cuboctahedron]. The shortest Pt–Pt distance is 3.66 Å.", "Formation energy: −0.179 eV per atom, from fcc Pt (space group Fm-3m, ferromagnetic in SCAN, unlike the real metal) and fcc Cu (space group Fm-3m).", "Magnetism: no moments. No lower state came from starting with parallel spins.", "Band gap (SCAN): none, so it is a metal. The density of states at the Fermi level, averaged over about 0.1 eV, is 0.46 per eV per atom."]}, "run_times": {"this_calculation": ["VASP, SCAN single point, 3 runs (4 atoms, light settings): from 74 s (500 k-points) to 2.2 min (500 k-points, spin-polarised) on 4 vCPUs (AMD EPYC), summing to 5.0 min.", "The learned potential PET-OMat, finite-difference Hessian to precondition DFT's relaxation, 2 runs (4 atoms): 7 to 8 s each on 4 vCPUs (AMD EPYC).", "VASP, SCAN relaxation (4 atoms, 500 k-points, 3 steps): 5.9 min on 4 vCPUs (AMD EPYC).", "VASP, SCAN relaxation (4 atoms, 2,916 k-points, 3 steps): 3.8 min on 16 vCPUs (Intel Xeon).", "VASP, SCAN single point with band energies (4 atoms, 864 k-points, bands at 91 k-points): 5.2 min on 4 vCPUs (AMD EPYC).", "Together these used 2.1 vCPU-hours."]}}